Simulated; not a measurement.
{"material": "ScNi on N-terminated diamond(111)", "family": "contacts to diamond", "design": {"semiconductor": "diamond", "face": "(111)", "contact": "ScNi", "termination": "N"}, "name": "ScNi on N-terminated diamond(111)", "semiconductor": "diamond", "semiconductor_face": "(111)", "contact": "ScNi", "contact_structure": "relaxed from COD 1523178", "contact_space_group": "Pm-3m", "spin": "none, so any magnetic order is left out", "terminating_element": "N", "segregated_element": null, "method": "Periodic cells of alternating semiconductor and contact, each with two interfaces and its own orientation of the contact, which takes the strain. The learned potential PET-MAD chose each cell's endings and arrangement. Our DFT code then relaxed all but the semiconductor's middle in r²SCAN (PAW, 480 eV). A barrier joins r²SCAN's Fermi level to the bulk's HSE06 band edges through the electrostatic potential in that middle, with spin–orbit coupling in the valence edge. It and the interface energy are means of the cell's two interfaces. The interface energy is against the bulk semiconductor and the strained contact, whose strain energy is the learned potential's, at the chemical potentials given, which are in the middle of any range that is left free, and against the pure element for any added atoms. That with no reservoir has each cell at the potentials that favour it least, of those that the two crystals allow. A relaxation has settled once its forces are under 0.12 eV/Å and the next step promises under 0.03 eV, or once they are under 0.35 eV/Å and two steps have gained under 0.03 eV.", "check_against_measurements": {"summary": "This method failed its comparison with measurements on such contacts. Against published hole barriers of 38 contacts on bare or terminated diamond, it was 0.62 eV off (root mean square), and 0.31 eV too high on average. The difference between two contacts or terminations was 0.66 eV off, which ties with the 0.67 eV of predicting none. Compounds and interface energies are unchecked. That comparison came before terminated faces were made to keep their order, and a rerun of most of those cases was no better. The calculated gap is 5.30 eV, against a measured 5.47 (as quoted by Baumann and Nemanich, Journal of Applied Physics 83, 2072, 1998). So these values are this method's, and aren't known to be a real contact's.", "properties": {}}, "notes": ["with one cell, the barrier is that of the arrangement found, and another search could give a different one", "every interface is clean and at 0 K; the search lets the outer 3 to 4 Å of each crystal mix, which for a reactive metal can take up most or all of the contact, as that may be only 11 Å thick", "the search is short and can miss the lowest arrangement, and the barriers have no image lowering or band bending", "the k-mesh is shifted to leave out the zone's centre, so states at a band's very edge aren't sampled; a negative barrier means that the Fermi level lies in the band, and its size is rough", "VASP supplied the band edges' small steps from the k-mesh to the true extrema, and the spin–orbit shift", "each face has one terminating atom for each of its outer atoms, and the search favoured arrangements that keep that layer on it under the contact"], "electron_barrier_eV": 3.95, "hole_barrier_eV": 1.35, "hse06_band_gap_eV": 5.3, "interface_energy_J_per_m2": 1.21, "interface_energy_with_no_reservoir_J_per_m2": 1.64, "values_are": "means over the cells", "cells_without_a_result": 0, "barrier_standard_error_eV": 0.17, "barrier_standard_error_is": "from the 0.17 eV by which such a contact's cells usually scatter", "chemical_potentials_against_the_elements_eV": {"C": 0.0, "Sc": -0.49, "Ni": -0.49}, "cells": [{"contact_face": "(100)", "contact_strains_percent": [-2.0, -5.7], "area_angstrom2": 27.4, "formula": "C100N10Ni12Sc15", "electron_barrier_eV": 3.95, "hole_barrier_eV": 1.35, "interface_energy_J_per_m2": 1.21, "k_mesh": [6, 4, 1], "largest_force_eV_per_angstrom": 0.26, "relaxation_settled": true, "thickest_mixed_layer_angstrom": 0.0, "contact_atoms": 27, "contact_atoms_over_3.6_angstrom_from_the_semiconductors": 21, "structure_from_the_learned_potential": {"lattice_angstrom": [[0.0, 4.361, 0.0], [-6.294, -2.18, 0.0], [-0.838, 0.454, 37.897]], "species": ["Sc", "Sc", "Sc", "Ni", "Ni", "Ni", "Sc", "Sc", "Sc", "N", "N", "N", "N", "N", "C", "C", "C", "C", "C", "C", "C", "C", "C", "C", "C", "C", "C", "C", "C", "C", "C", "C", "C", "C", "C", "C", "C", "C", "C", "C", "C", "C", "C", "C", "C", "C", "C", "C", "C", "C", "C", "C", "C", "C", "C", "C", "C", "C", "C", "C", "C", "C", "C", "C", "C", "C", "C", "C", "C", "C", "C", "C", "C", "C", "C", "C", "C", "C", "C", "C", "C", "C", "C", "C", "C", "C", "C", "C", "C", "C", "C", "C", "C", "C", "C", "C", "C", "C", "C", "C", "C", "C", "C", "C", "C", "C", "C", "C", "C", "C", "C", "C", "C", "C", "N", "N", "N", "N", "N", "Sc", "Sc", "Sc", "Ni", "Ni", "Ni", "Sc", "Sc", "Sc", "Ni", "Ni", "Ni", "Sc", "Sc", "Sc", "Ni", "Ni", "Ni"], "cartesian_positions_angstrom": [[-2.528, 1.219, -16.726], [-4.636, -0.962, -16.689], [-0.422, 3.398, -16.686], [-2.529, 3.417, -15.199], [-0.431, 1.219, -15.149], [-4.626, 1.22, -15.149], [-2.525, 1.259, -13.306], [-4.526, -0.942, -13.192], [-0.527, 3.417, -13.192], [-2.518, -0.382, -12.144], [-4.935, 0.678, -11.963], [-0.099, 0.675, -11.962], [-1.007, 1.8, -11.92], [-4.03, 1.804, -11.917], [-2.513, -0.094, -10.628], [-5.01, 0.119, -10.519], [-1.229, 2.124, -10.515], [-0.012, 0.121, -10.518], [-3.802, 2.126, -10.514], [-2.515, 2.861, -10.064], [-0.002, 2.949, -10.024], [-5.024, -1.41, -10.018], [-3.756, 0.713, -9.978], [-1.268, 0.71, -9.978], [-2.523, 2.889, -8.482], [-5.03, -1.43, -8.474], [-0.004, 2.933, -8.478], [-1.27, 0.71, -8.457], [-3.758, 0.718, -8.458], [-5.033, 1.461, -7.968], [-6.294, -0.715, -7.964], [-1.268, 3.624, -7.953], [-3.772, -0.726, -7.955], [-2.512, 1.449, -7.947], [-5.035, 1.461, -6.424], [-6.289, -0.726, -6.42], [-3.773, -0.732, -6.417], [-1.263, 3.628, -6.413], [-2.513, 1.455, -6.412], [-0.003, 0.0, -5.908], [-5.03, 0.004, -5.912], [-2.518, -0.002, -5.901], [-3.774, 2.179, -5.898], [-1.251, 2.177, -5.9], [-5.033, -0.001, -4.368], [-6.294, -2.178, -4.369], [-2.516, -0.002, -4.362], [-3.776, 2.181, -4.36], [-1.255, 2.184, -4.365], [-5.036, -1.455, -3.852], [-2.514, 2.905, -3.851], [-3.774, 0.728, -3.851], [0.002, 2.909, -3.854], [-1.258, 0.731, -3.854], [-5.036, -1.454, -2.313], [-2.518, 2.907, -2.313], [-3.777, 0.727, -2.313], [0.0, 2.907, -2.313], [-1.259, 0.727, -2.313], [-3.777, -0.727, -1.799], [-1.259, 3.634, -1.799], [-2.518, 1.454, -1.799], [-5.036, 1.454, -1.799], [0.0, 1.454, -1.799], [-3.777, -0.727, -0.257], [-1.259, 3.634, -0.257], [-2.518, 1.454, -0.257], [-5.036, 1.454, -0.257], [0.0, 1.454, -0.257], [-2.518, 0.0, 0.257], [0.0, 4.361, 0.257], [-1.259, 2.18, 0.257], [-3.777, 2.18, 0.257], [-5.036, 0.0, 0.257], [-2.518, 0.0, 1.799], [0.0, 4.361, 1.799], [-1.259, 2.18, 1.799], [-3.777, 2.18, 1.799], [-5.036, 0.0, 1.799], [-1.259, 0.727, 2.313], [-5.036, -1.454, 2.313], [0.0, 2.907, 2.313], [-2.518, 2.907, 2.313], [-3.777, 0.727, 2.313], [-1.257, 0.73, 3.847], [-5.034, -1.455, 3.86], [-0.003, 2.911, 3.847], [-2.517, 2.91, 3.85], [-3.773, 0.729, 3.855], [-5.035, 1.446, 4.37], [-3.774, -0.727, 4.368], [-2.513, 1.458, 4.364], [-0.003, 1.46, 4.364], [-1.26, 3.638, 4.356], [-5.032, 1.453, 5.913], [-2.507, 1.458, 5.903], [-1.256, 3.645, 5.889], [-0.009, 1.46, 5.904], [-3.776, -0.726, 5.91], [-0.011, 0.014, 6.407], [-2.502, 0.012, 6.408], [-3.766, 2.165, 6.422], [-5.042, -0.017, 6.423], [-1.258, 2.205, 6.433], [-0.008, 0.026, 7.925], [-2.506, 0.025, 7.926], [-3.768, 2.145, 7.968], [-5.041, -0.033, 7.969], [-1.256, 2.231, 8.013], [-6.268, 0.792, 8.461], [-2.539, 2.97, 8.462], [-3.758, 0.615, 8.469], [-5.052, -1.565, 8.47], [-1.257, 0.825, 8.569], [-6.04, 1.105, 9.871], [-2.772, 3.286, 9.871], [-5.133, 2.23, 9.914], [-3.676, 0.051, 9.916], [-1.259, 1.107, 10.092], [-5.553, -0.511, 11.138], [-3.26, 1.669, 11.14], [-1.259, 3.83, 11.253], [-3.368, -0.505, 13.102], [-5.458, 1.673, 13.105], [-1.263, 1.66, 13.15], [-5.453, -0.505, 14.642], [-3.371, 1.675, 14.638], [-1.266, 3.855, 14.676], [-3.369, -0.506, 16.312], [-1.267, 1.674, 16.308], [-5.461, 1.674, 16.314], [-3.365, 1.674, 17.915], [-1.269, 3.855, 17.933], [-5.464, -0.506, 17.924], [-3.368, -0.507, 19.545], [-1.265, 1.672, 19.539], [-5.469, 1.673, 19.538]]}, "structure_relaxed_in_r2scan": {"lattice_angstrom": [[0.0, 4.361, 0.0], [-6.294, -2.18, 0.0], [-0.845, 0.451, 37.701]], "species": ["Sc", "Sc", "Sc", "Ni", "Ni", "Ni", "Sc", "Sc", "Sc", "N", "N", "N", "N", "N", "C", "C", "C", "C", "C", "C", "C", "C", "C", "C", "C", "C", "C", "C", "C", "C", "C", "C", "C", "C", "C", "C", "C", "C", "C", "C", "C", "C", "C", "C", "C", "C", "C", "C", "C", "C", "C", "C", "C", "C", "C", "C", "C", "C", "C", "C", "C", "C", "C", "C", "C", "C", "C", "C", "C", "C", "C", "C", "C", "C", "C", "C", "C", "C", "C", "C", "C", "C", "C", "C", "C", "C", "C", "C", "C", "C", "C", "C", "C", "C", "C", "C", "C", "C", "C", "C", "C", "C", "C", "C", "C", "C", "C", "C", "C", "C", "C", "C", "C", "C", "N", "N", "N", "N", "N", "Sc", "Sc", "Sc", "Ni", "Ni", "Ni", "Sc", "Sc", "Sc", "Ni", "Ni", "Ni", "Sc", "Sc", "Sc", "Ni", "Ni", "Ni"], "cartesian_positions_angstrom": [[-2.519, 1.225, -16.667], [-4.618, -0.953, -16.632], [-0.421, 3.412, -16.627], [-2.52, 3.388, -15.191], [-0.395, 1.251, -15.148], [-4.643, 1.238, -15.151], [-2.516, 1.245, -13.304], [-4.506, -0.95, -13.134], [-0.525, 3.41, -13.137], [-2.521, -0.36, -12.115], [-4.946, 0.676, -11.973], [-0.094, 0.676, -11.974], [-1.024, 1.794, -11.934], [-4.015, 1.793, -11.935], [-2.519, -0.078, -10.621], [-5.017, 0.115, -10.542], [-1.236, 2.134, -10.53], [-0.023, 0.115, -10.542], [-3.804, 2.136, -10.53], [-2.518, 2.867, -10.08], [-0.007, 2.951, -10.042], [-5.036, -1.411, -10.041], [-3.763, 0.718, -9.987], [-1.276, 0.717, -9.987], [-2.521, 2.89, -8.493], [-5.035, -1.431, -8.49], [-0.006, 2.932, -8.492], [-1.272, 0.713, -8.465], [-3.764, 0.716, -8.465], [-5.034, 1.464, -7.977], [-6.298, -0.713, -7.974], [-1.265, 3.625, -7.963], [-3.776, -0.732, -7.964], [-2.517, 1.449, -7.955], [-5.037, 1.46, -6.432], [-6.295, -0.723, -6.428], [-3.776, -0.728, -6.423], [-1.266, 3.633, -6.422], [-2.517, 1.455, -6.418], [-0.003, 0.002, -5.915], [-5.036, 0.005, -5.916], [-2.522, -0.0, -5.904], [-3.777, 2.181, -5.909], [-1.258, 2.182, -5.91], [-5.035, 0.001, -4.371], [-6.296, -2.177, -4.371], [-2.52, -0.001, -4.364], [-3.779, 2.181, -4.368], [-1.259, 2.183, -4.371], [-5.036, -1.453, -3.855], [-2.518, 2.906, -3.854], [-3.777, 0.729, -3.853], [-0.001, 2.91, -3.856], [-1.261, 0.73, -3.856], [-5.036, -1.454, -2.313], [-2.518, 2.907, -2.313], [-3.777, 0.727, -2.313], [0.0, 2.907, -2.313], [-1.259, 0.727, -2.313], [-3.777, -0.727, -1.799], [-1.259, 3.634, -1.799], [-2.518, 1.454, -1.799], [-5.036, 1.454, -1.799], [0.0, 1.454, -1.799], [-3.777, -0.727, -0.257], [-1.259, 3.634, -0.257], [-2.518, 1.454, -0.257], [-5.036, 1.454, -0.257], [0.0, 1.454, -0.257], [-2.518, 0.0, 0.257], [0.0, 4.361, 0.257], [-1.259, 2.18, 0.257], [-3.777, 2.18, 0.257], [-5.036, 0.0, 0.257], [-2.518, 0.0, 1.799], [0.0, 4.361, 1.799], [-1.259, 2.18, 1.799], [-3.777, 2.18, 1.799], [-5.036, 0.0, 1.799], [-1.259, 0.727, 2.313], [-5.036, -1.454, 2.313], [0.0, 2.907, 2.313], [-2.518, 2.907, 2.313], [-3.777, 0.727, 2.313], [-1.258, 0.731, 3.852], [-5.036, -1.452, 3.858], [-0.0, 2.911, 3.852], [-2.518, 2.911, 3.853], [-3.775, 0.729, 3.859], [-5.035, 1.452, 4.372], [-3.777, -0.727, 4.371], [-2.513, 1.46, 4.368], [-0.002, 1.46, 4.368], [-1.258, 3.636, 4.362], [-5.038, 1.451, 5.919], [-2.511, 1.462, 5.91], [-1.258, 3.642, 5.898], [-0.006, 1.466, 5.91], [-3.773, -0.73, 5.917], [-0.014, 0.017, 6.41], [-2.502, 0.014, 6.412], [-3.77, 2.163, 6.431], [-5.039, -0.016, 6.432], [-1.259, 2.202, 6.441], [-0.014, 0.018, 7.931], [-2.5, 0.015, 7.932], [-3.769, 2.146, 7.986], [-5.041, -0.035, 7.985], [-1.258, 2.224, 8.023], [-6.274, 0.781, 8.474], [-2.535, 2.959, 8.475], [-3.754, 0.616, 8.485], [-5.055, -1.562, 8.486], [-1.258, 0.811, 8.564], [-6.055, 1.118, 9.879], [-2.755, 3.295, 9.879], [-5.124, 2.235, 9.916], [-3.684, 0.053, 9.918], [-1.256, 1.088, 10.06], [-5.57, -0.501, 11.078], [-3.256, 1.68, 11.082], [-1.265, 3.843, 11.248], [-3.388, -0.528, 13.095], [-5.436, 1.667, 13.099], [-1.264, 1.698, 13.138], [-5.461, -0.505, 14.583], [-3.364, 1.671, 14.577], [-1.266, 3.859, 14.617], [-3.367, -0.508, 16.246], [-1.265, 1.678, 16.244], [-5.46, 1.678, 16.245], [-3.364, 1.675, 17.823], [-1.266, 3.859, 17.829], [-5.462, -0.504, 17.826], [-3.364, -0.505, 19.409], [-1.263, 1.682, 19.408], [-5.464, 1.676, 19.409]]}}], "notes_on_the_results": {"notes": ["the search could add or remove atoms at the chemical potentials given, as if from a reservoir, and the interface energy includes what that gained; had the two crystals been their only source, with pure elements left over, the same cells would give 1.64 J/m², or less if those elements reacted in turn"]}, "run_times": ["structure search with the learned potential PET-MAD, 5 runs (137 to 228 atoms): 1,353 to 2,051 s each on 16 vCPUs (AMD EPYC).", "r²SCAN relaxation in our DFT code (137 atoms): 242 s on 16 vCPUs (Intel Xeon).", "r²SCAN single point in our DFT code (137 atoms): 266 s on 16 vCPUs (AMD EPYC)."]}